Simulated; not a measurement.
{"formula": "AuBr", "space_group": "I4_1/amd", "property": "Bader charges", "method": {"name": "r²SCAN+rVV10, with Bader's analysis of the density", "program": "our DFT code", "known_error": "In our tests on over 100 crystals, our DFT code's and VASP's mean charges of an element differed by 0.01 e in the median, and by about 0.3 e at most, in perchlorates, where our DFT code's match a calculation with all the electrons."}, "notes": ["A Bader charge is not an oxidation state: in a salt it's usually smaller, and in an alloy it also counts how the atoms share the space.", "Our own script averages the atoms' charges, and gives any maximum of the density on a bond between two like atoms of a non-metal or metalloid to those atoms.", "The values leave out spin–orbit coupling.", "The remaining notes are on the crystal's structure and ground state.", "A real form can lie above another if it is made at high pressure or temperature. DFT can also misrank two forms, as r²SCAN puts rutile above anatase, and hcp Co above bcc.", "In our tests on compounds of Rh, Ir, Pd, Pt or Au with oxygen or a halogen, the gap in r²SCAN+rVV10 was typically 30 to 50% narrower than HSE06's, which may itself be too wide.", "With spin–orbit coupling a gap in r²SCAN+rVV10 is usually too narrow, so it needn't be nearer the real one than the gap without."], "values": {"mean_charges_e": {"Au": 0.2, "Br": -0.2}, "mean_basin_volumes_Å3": {"Au": 25.5, "Br": 29.7}}, "structure": {"origin_choice": 2, "cell": {"a": 6.946, "c": 9.143}, "sites": [["Au", "8c", 0, 0, 0], ["Br", "8e", 0, 0.25, 0.1848]], "relaxed_in": "r²SCAN+rVV10", "starting_structure": "a measured one from the Crystallography Open Database"}, "ground_state": {"method": "r²SCAN+rVV10", "program": "our DFT code", "energy_above_hull_meV_per_atom": 34, "magnetic_order": "none"}, "notes_on_the_results": {"notes": ["The remaining notes are on the crystal's structure and ground state.", "Another structure of this formula, a measured one (COD 1510610) in space group P4_2/ncm, lies 25 meV per atom below the crystal."]}, "run_times": {"this_property": ["Our DFT code, r²SCAN+rVV10 single point with Bader charges (8 atoms, 192 k-points): 17 s on 4 vCPUs (AMD EPYC)."]}}